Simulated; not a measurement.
{"step": "SiF4* → SiF3* + F*", "face": "IrSi(011)", "about": "Part of a network of reactions for the thermal atomic layer deposition of IrSi on itself. The slab was cut from the crystal at rev-vdW-DF2's lattice (a = 5.556, b = 3.295, c = 6.265 Å), and is 7.4 Å thick, with its lowest 50% of atoms held and Si outermost. In rev-vdW-DF2 it had the lowest surface energy, by only 1 to 3%, of 38 endings of 9 low-index faces that aren't polar, each in its smallest cell, at chemical potentials midway between those of the film's equilibria with its two neighbouring solids. In rev-vdW-DF2's tests of this slab with Cl, CO and an adatom, a finer k-mesh than the energies' moved an energy of adsorption by up to 0.03 eV (1.6%), and more held layers by 0.07 eV (4.1%), where the percentages are of those energies' mean size.", "method": "Plane-wave PAW DFT in our DFT code. rev-vdW-DF2 made the structures and vibrations, from starts that learned potentials proposed, and r²SCAN+rVV10, optB88-vdW and RPBE are single points on those structures. optB88-vdW is close kin to rev-vdW-DF2, so their agreement shows little, and RPBE has no dispersion, so it binds large fragments too weakly. A star marks what is adsorbed. Each fragment is alone in its cell on a clean face, where a film that grows is crowded and rough. Energies are electronic, with no zero-point energy unless they say so. The slab is Ir48Si48, with its lowest 48 atoms held, in a cell of 1.57 nm² by 25 Å, with a dipole correction. Its k-mesh is 2×2 shifted for structures and 2×2 shifted for energies, which are extrapolated from a Gaussian smearing of 0.2 eV. Each energy had a search for lower electronic states. rev-vdW-DF2's also tested for a magnet, and the other methods have spin only where it found one. Wavenumbers are with the slab held still, so by the reduced mass the stretch of a bond to one of its atoms is too low, by up to about half where that atom is much the lighter. Reactants and products are each at their lowest found, and apart, from runs that aren't among those timed here. For a metal complex that any cycle doses, a whole silane, H2, O2, O3 and N2O, that is only among the forms in which it lands from the gas. Free molecules and solids were relaxed in rev-vdW-DF2 too, in cells and meshes of their own, and each method has one cutoff for them and the slab. Atoms count as bonded within 1.22 times the sum of their covalent radii plus 0.1 Å, and hollows of different stacking aren't told apart.", "search": "The learned potential PET-MAD began 18 scans and 40 guesses with the bonds half made, and refined the lowest, which it also tried at 24 other places. Another learned potential climbed from 32 copies of the lowest tops. DFT tried 1 of the lowest paths, and a lower one may exist. Moves between sites and conformers are taken to be faster than the step. One calculator jumped between all these structures, which is the likely cause of any warning on its trajectory's energy.", "known_errors": ["Against 15 barriers of small molecules on Ru, Rh, Ir and NiAl, derived from measurements (three are those of functionals that match molecular beams, one of them RPBE), the mean absolute error was 0.41 eV (46% of the mean size) in rev-vdW-DF2, 0.50 (55%) in r²SCAN+rVV10, 0.35 (39%) in optB88-vdW and 0.16 (18%) in RPBE. On average rev-vdW-DF2 put the 7 from the gas 0.56 eV (77%) too low, the 5 splittings on the surface 0.29 eV (31%) too low and the 3 recombinations 0.28 eV (22%) too high. In rev-vdW-DF2, 29 differences between them of over 0.2 eV (0.87 on average) were 58% off, and 86% had the right sign. So rev-vdW-DF2 missed our pass mark (0.2 eV and 25%, with differences under 50% off and 85% right in sign). RPBE met it. Trends between faces are barely tested. No measured case had a halogen, a precursor or a large ligand, or was on Mo or a silicide.", "A random 162 steps were searched again on PET-MAD alone, about three times as hard and from another seed. In rev-vdW-DF2 its top was over 0.1 eV lower (about 14% of a typical barrier) in 24, and that much higher in 11. Only 10 of the lower ones were converged saddles that lead to the products, and those were at most 0.5 eV lower.", "As a test of the program alone, VASP made r²SCAN+rVV10 single points on the same structures for 1099 steps of smaller fragments without spin. Its barriers differed from our DFT code's by a mean 0.004 eV (0.6% of their mean size), and by at most 0.03."], "outcome": "The top is a saddle that was converged on DFT's forces, with a negative curvature along its mode. DFT relaxations from its two sides gave the structures before and after it. Those could stop at 0.05 eV/Å, so either may be a shelf and no true minimum.", "top_above_the_reactants_eV": {"rev-vdW-DF2": 0.59, "r²SCAN+rVV10": 0.52, "optB88-vdW": 0.65, "RPBE": 0.91, "range": "0.39 eV, 58% of their mean size (0.13 eV without RPBE)"}, "top_above_the_free_molecule_eV": {"rev-vdW-DF2": 0.35, "r²SCAN+rVV10": 0.19, "optB88-vdW": 0.33, "RPBE": 1.02, "range": "0.83 eV, 176% of their mean size (0.16 eV without RPBE)", "signs": "agree"}, "reaction_energy_eV": {"rev-vdW-DF2": -1.31, "r²SCAN+rVV10": -1.52, "optB88-vdW": -1.25, "RPBE": -0.99, "range": "0.53 eV, 42% of their mean size (0.27 eV without RPBE)", "signs": "agree"}, "rates": {"about": "By transition-state theory, at kT/h over the highest in free energy of the top and the two sides, with no tunnelling, diffusion or count of equivalent paths. Where two fragments meet, a constant is per site, and is to be multiplied by both coverages. The adsorbate's atoms vibrate harmonically on a rigid slab, with imaginary modes and those under 50 cm⁻¹ raised to that, which understates the entropy of what is loosely bound.", "°C": [200, 300, 400], "forward": {"rev-vdW-DF2_zero_point_change_to_the_top_eV": -0.03, "rev-vdW-DF2_prefactor_over_the_top_at_300_°C_per_s": "4.9e+11", "log10_rate_constant_per_s": {"rev-vdW-DF2": [5.8, 6.8, 7.6], "r²SCAN+rVV10": [6.5, 7.4, 8.1], "optB88-vdW": [5.1, 6.3, 7.1], "RPBE": [2.3, 3.9, 5.1], "range": [4.2, 3.5, 3.0], "range_without_RPBE": [1.4, 1.1, 1.0]}}, "backward": {"rev-vdW-DF2_zero_point_change_to_the_top_eV": -0.01, "rev-vdW-DF2_prefactor_over_the_top_at_300_°C_per_s": "4.9e+12", "log10_rate_constant_per_s": {"rev-vdW-DF2": [-7.5, -3.9, -1.5], "r²SCAN+rVV10": [-8.9, -5.1, -2.5], "optB88-vdW": [-7.4, -3.9, -1.4], "RPBE": [-7.6, -4.0, -1.5], "range": [1.5, 1.2, 1.1], "range_without_RPBE": [1.5, 1.2, 1.1]}}, "from_the_gas": {"about": "Of an ideal gas that is trapped at every collision, and then either leaves or takes this step, on 15 sites a nm².", "collisions_per_site_and_s_at_10_Pa": [7900.0, 7200.0, 6600.0], "log10_chance_per_collision": {"rev-vdW-DF2": [-7.0, -6.2, -5.6], "r²SCAN+rVV10": [-5.3, -4.8, -4.4], "optB88-vdW": [-6.9, -6.1, -5.5], "RPBE": [-14.1, -12.1, -10.6], "range": [8.8, 7.3, 6.2], "range_without_RPBE": [1.7, 1.4, 1.2]}}}, "in_rev-vdW-DF2": {"apart": {"SiF4*": "no bond to the slab", "F*": "F to 1 Si", "SiF3*": "Si to 1 Ir"}, "along_the_path": {"before": {"eV_against_the_top_on_the_structures_mesh": -0.57, "parting_Si2–F4_Å": 1.58, "bonded": "no bond to the slab"}, "top": {"eV_against_the_top_on_the_structures_mesh": 0.0, "parting_Si2–F4_Å": 1.7, "bonded": "F to 1 Si"}, "after": {"eV_against_the_top_on_the_structures_mesh": -1.86, "parting_Si2–F4_Å": 3.03, "bonded": "Si to 1 Ir; F to 1 Si"}}, "at_the_top": {"bonds_to_the_slab_Å": {"F4–Si(s)": [2.02]}, "own_bonds_Å": {"F1–Si2": 1.61, "Si2–F3": 1.6, "Si2–F4": 1.7, "Si2–F5": 1.59}, "bader_charge_e": -0.34, "bader_charges_e": {"F1": -0.87, "Si2": 3.12, "F3": -0.83, "F4": -0.9, "F5": -0.87}, "work_function_eV": {"clean": 4.95, "with_it": 5.25}, "largest_move_of_a_slab_atom_Å": 0.13, "wavenumbers_cm-1": "121i 25 48 57 100 111 202 227 323 379 415 560 778 848 914", "structure_Å": "F1 0.00 0.00 2.38; Si2 0.21 -1.60 2.33; F3 0.05 -1.89 3.90; F4 -1.19 -2.49 1.97; F5 1.67 -2.18 2.13; Si(s) -1.64 -2.51 0.00"}}, "notes": ["SiF4* is taken as it lands from the gas, with no full bond from its Si to the slab. A form with one may be much lower, and may be the one in which it lands on another face.", "In RPBE the reactant lies above the free molecule at this structure, so that method's rates here mean little."], "run_times": ["a search for a fragment's poses with the learned potential PET-MAD (101 atoms): 433 s on 16 vCPUs (AMD EPYC).", "a search for a step's saddles with the learned potential PET-MAD (101 atoms): 1,298 s on 16 vCPUs (AMD EPYC).", "rev-vdW-DF2 search for a saddle and its ends in our DFT code, with the learned potential PET-MAD choosing the steps (101 atoms): 496 s on 16 vCPUs (AMD EPYC).", "rev-vdW-DF2 relaxation of a slab in our DFT code (96 atoms): 55 s on 16 vCPUs (AMD EPYC).", "rev-vdW-DF2 single point on a slab in our DFT code, with a search for lower electronic states, 3 runs (96 to 101 atoms): 29 to 620 s each on 16 vCPUs (AMD EPYC, Intel Xeon).", "r²SCAN+rVV10 single point on a slab in our DFT code, with a search for lower electronic states, 2 runs (96 to 101 atoms): 116 to 222 s each on 16 vCPUs (AMD EPYC, Intel Xeon).", "optB88-vdW single point on a slab in our DFT code, with a search for lower electronic states, 2 runs (96 to 101 atoms): 31 to 106 s each on 16 vCPUs (AMD EPYC).", "RPBE single point on a slab in our DFT code, with a search for lower electronic states, 2 runs (96 to 101 atoms): 21 to 26 s each on 16 vCPUs (AMD EPYC).", "searches for saddles and their ends with a learned potential, and not DFT (101 atoms): 8 s on one shared H100.", "rev-vdW-DF2 force constants of an adsorbate by finite differences in our DFT code (101 atoms): 854 s on 16 vCPUs (Intel Xeon)."]}